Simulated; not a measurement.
{"step": "CH3CC* → CH2CC* + H*", "face": "NiAl(110)", "about": "Part of a network of reactions for the thermal atomic layer deposition of NiAl on itself. The slab was cut from the crystal at rev-vdW-DF2's lattice (a = 2.881 Å), and is 6.2 Å thick, with its lowest 50% of atoms held and Al and Ni outermost. In rev-vdW-DF2 it had the lowest surface energy of 8 endings of 5 low-index faces that aren't polar, each in its smallest cell, at chemical potentials midway between those of the film's equilibria with its two neighbouring solids. In rev-vdW-DF2's tests of this slab with Cl, CO and an adatom, a finer k-mesh than the energies' moved an energy of adsorption by up to 0.02 eV (1.2%), a wider cell (where the site was the same) by 0.01 eV (1.1%), and more held layers by 0.04 eV (2.9%), where the percentages are of those energies' mean size.", "method": "Plane-wave PAW DFT in our DFT code. rev-vdW-DF2 made the structures and vibrations, from starts that learned potentials proposed, and r²SCAN+rVV10, optB88-vdW and RPBE are single points on those structures. optB88-vdW is close kin to rev-vdW-DF2, so their agreement shows little, and RPBE has no dispersion, so it binds large fragments too weakly. A star marks what is adsorbed. Each fragment is alone in its cell on a clean face, where a film that grows is crowded and rough. Energies are electronic, with no zero-point energy unless they say so. The slab is Al32Ni32, with its lowest 32 atoms held, in a cell of 0.94 nm² by 22.5 Å, with a dipole correction. Its k-mesh is 2×2 shifted for structures and 3×3 for energies, which are extrapolated from a Gaussian smearing of 0.2 eV. Each energy had a search for lower electronic states. rev-vdW-DF2's also tested for a magnet, and the other methods have spin only where it found one. Wavenumbers are with the slab held still, so by the reduced mass the stretch of a bond to one of its atoms is too low, by up to about half where that atom is much the lighter. Reactants and products are each at their lowest found, and apart, from runs that aren't among those timed here. Atoms count as bonded within 1.22 times the sum of their covalent radii plus 0.1 Å, and hollows of different stacking aren't told apart.", "search": "The learned potential PET-MAD began 18 scans and 40 guesses with the bonds half made, and refined the lowest, which it also tried at 24 other places. Another learned potential climbed from 32 copies of the lowest tops. DFT tried 3 of the lowest paths, and a lower one may exist. Moves between sites and conformers are taken to be faster than the step. One calculator jumped between all these structures, which is the likely cause of any warning on its trajectory's energy.", "known_errors": ["Against 15 barriers of small molecules on Ru, Rh, Ir and NiAl, derived from measurements (three are those of functionals that match molecular beams, one of them RPBE), the mean absolute error was 0.41 eV (46% of the mean size) in rev-vdW-DF2, 0.50 (55%) in r²SCAN+rVV10, 0.35 (39%) in optB88-vdW and 0.16 (18%) in RPBE. On average rev-vdW-DF2 put the 7 from the gas 0.56 eV (77%) too low, the 5 splittings on the surface 0.29 eV (31%) too low and the 3 recombinations 0.28 eV (22%) too high. In rev-vdW-DF2, 29 differences between them of over 0.2 eV (0.87 on average) were 58% off, and 86% had the right sign. So rev-vdW-DF2 missed our pass mark (0.2 eV and 25%, with differences under 50% off and 85% right in sign). RPBE met it. Trends between faces are barely tested. No measured case had a halogen, a precursor or a large ligand, or was on Mo or a silicide.", "A random 162 steps were searched again on PET-MAD alone, about three times as hard and from another seed. In rev-vdW-DF2 its top was over 0.1 eV lower (about 14% of a typical barrier) in 24, and that much higher in 11. Only 10 of the lower ones were converged saddles that lead to the products, and those were at most 0.5 eV lower.", "As a test of the program alone, VASP made r²SCAN+rVV10 single points on the same structures for 1099 steps of smaller fragments without spin. Its barriers differed from our DFT code's by a mean 0.004 eV (0.6% of their mean size), and by at most 0.03."], "outcome": "The top is a saddle that was converged on DFT's forces, with a negative curvature along its mode. DFT relaxations from its two sides gave the structures before and after it. Those could stop at 0.05 eV/Å, so either may be a shelf and no true minimum.", "top_above_the_reactants_eV": {"rev-vdW-DF2": 1.32, "r²SCAN+rVV10": 1.31, "optB88-vdW": 1.39, "RPBE": 1.53, "range": "0.22 eV, 16% of their mean size (0.08 eV without RPBE)"}, "reaction_energy_eV": {"rev-vdW-DF2": 0.53, "r²SCAN+rVV10": 0.42, "optB88-vdW": 0.6, "RPBE": 0.67, "range": "0.25 eV, 45% of their mean size (0.18 eV without RPBE)", "signs": "agree"}, "rates": {"about": "By transition-state theory, at kT/h over the highest in free energy of the top and the two sides, with no tunnelling, diffusion or count of equivalent paths. Where two fragments meet, a constant is per site, and is to be multiplied by both coverages. The adsorbate's atoms vibrate harmonically on a rigid slab, with imaginary modes and those under 50 cm⁻¹ raised to that, which understates the entropy of what is loosely bound.", "°C": [200, 300, 400], "forward": {"rev-vdW-DF2_zero_point_change_to_the_top_eV": -0.14, "rev-vdW-DF2_prefactor_over_the_top_at_300_°C_per_s": "1.4e+12", "log10_rate_constant_per_s": {"rev-vdW-DF2": [-0.5, 1.7, 3.3], "r²SCAN+rVV10": [-0.3, 1.9, 3.4], "optB88-vdW": [-1.2, 1.1, 2.8], "RPBE": [-2.7, -0.1, 1.8], "range": [2.4, 2.0, 1.6], "range_without_RPBE": [0.9, 0.8, 0.6]}}, "backward": {"rev-vdW-DF2_zero_point_change_to_the_top_eV": 0.0, "rev-vdW-DF2_prefactor_over_the_top_at_300_°C_per_s": "5.7e+12", "log10_rate_constant_per_s": {"rev-vdW-DF2": [4.4, 5.9, 6.9], "r²SCAN+rVV10": [3.4, 5.0, 6.2], "optB88-vdW": [4.4, 5.9, 6.9], "RPBE": [3.7, 5.3, 6.4], "range": [1.0, 0.9, 0.7], "range_without_RPBE": [1.0, 0.9, 0.7]}}}, "in_rev-vdW-DF2": {"apart": {"CH3CC*": "C to 1 Al and 2 Ni; C to 1 Al and 1 Ni", "CH2CC*": "C to 1 Al and 2 Ni; C to 1 Al and 1 Ni; C to 1 Al", "H*": "H to 1 Al and 2 Ni"}, "along_the_path": {"before": {"eV_against_the_top_on_the_structures_mesh": -1.35, "parting_C3–H6_Å": 1.1, "bonded": "C to 1 Al and 2 Ni; C to 1 Al and 1 Ni"}, "top": {"eV_against_the_top_on_the_structures_mesh": 0.0, "parting_C3–H6_Å": 1.55, "bonded": "C to 2 Al and 2 Ni; C to 1 Al and 1 Ni; C to 1 Ni; H to 1 Ni"}, "after": {"eV_against_the_top_on_the_structures_mesh": -0.45, "parting_C3–H6_Å": 2.61, "bonded": "C to 1 Al and 2 Ni; C to 1 Al and 1 Ni; C to 1 Ni; H to 1 Al and 2 Ni"}}, "at_the_top": {"bonds_to_the_slab_Å": {"C1–Ni(s)": [1.89, 2.1], "C1–Al(s)": [1.97, 2.54], "C2–Al(s)": [2.0], "C2–Ni(s)": [2.02], "C3–Ni(s)": [2.17], "H6–Ni(s)": [1.59]}, "own_bonds_Å": {"C1–C2": 1.4, "C2–C3": 1.45, "C3–H4": 1.1, "C3–H5": 1.1}, "bader_charge_e": -1.73, "bader_charges_e": {"C1": -1.03, "C2": -0.64, "C3": -0.1, "H4": 0.05, "H5": 0.06, "H6": -0.07}, "work_function_eV": {"clean": 4.89, "with_it": 4.43}, "d_band_centre_of_the_bonded_atoms_when_clean_eV": -1.53, "largest_move_of_a_slab_atom_Å": 0.52, "wavenumbers_cm-1": "1016i 182 237 293 344 379 444 524 583 898 1018 1042 1100 1321 1414 1564 2977 3062", "structure_Å": "C1 0.00 0.00 0.79; C2 0.48 -1.12 1.46; C3 -0.41 -1.95 2.24; H4 0.00 -2.86 2.70; H5 -1.17 -1.45 2.85; H6 -1.41 -2.70 1.33; Al(s) 1.96 -1.49 0.16; Al(s) -1.56 0.97 0.08; Ni(s) -0.89 -1.79 0.13; Ni(s) 1.19 1.18 -0.10"}}, "run_times": ["a search for a fragment's poses with the learned potential PET-MAD (70 atoms): 144 s on 16 vCPUs (AMD EPYC).", "a search for a step's saddles with the learned potential PET-MAD (70 atoms): 737 s on 16 vCPUs (AMD EPYC).", "rev-vdW-DF2 search for a saddle and its ends in our DFT code, with the learned potential PET-MAD choosing the steps, 2 runs (70 atoms): 219 to 459 s each on 16 vCPUs (AMD EPYC).", "rev-vdW-DF2 relaxation of a slab in our DFT code (64 atoms): 23 s on 16 vCPUs (AMD EPYC).", "rev-vdW-DF2 single point on a slab in our DFT code, with a search for lower electronic states, 3 runs (64 to 70 atoms): 11 to 148 s each on 16 vCPUs (AMD EPYC).", "r²SCAN+rVV10 single point on a slab in our DFT code, with a search for lower electronic states, 2 runs (64 to 70 atoms): 71 to 74 s each on 16 vCPUs (AMD EPYC).", "optB88-vdW single point on a slab in our DFT code, with a search for lower electronic states, 2 runs (64 to 70 atoms): 18 to 24 s each on 16 vCPUs (AMD EPYC).", "RPBE single point on a slab in our DFT code, with a search for lower electronic states, 2 runs (64 to 70 atoms): 17 to 20 s each on 16 vCPUs (AMD EPYC).", "searches for saddles and their ends with a learned potential, and not DFT (70 atoms): 21 s on one shared H100.", "rev-vdW-DF2 force constants of an adsorbate by finite differences in our DFT code (70 atoms): 274 s on 16 vCPUs (AMD EPYC)."]}